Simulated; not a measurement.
{"formula": "CoSb2O6", "space_group": "P4_2/mnm", "property": "sound speeds, the Debye temperature, and rough estimates of the thermal conductivity", "method": {"name": "Christoffel's equation for sound, starting from the crystal as relaxed in r²SCAN+rVV10", "program": "dft", "run_in": "r²SCAN+rVV10", "by_quantity": ["Debye temperature, longitudinal speed of sound, transverse speed of sound: r²SCAN+rVV10, from the elastic constants"], "in_general": "The elastic constants, from strained cells in the ground state's own method, give the speeds and the Debye temperature. Cahill's model gives the conductivity of a glass, and Slack's formula a rough one for the crystal, with no scattering calculated and the anharmonicity guessed from Poisson's ratio. In our test on 51 measured crystals, with r²SCAN's elastic constants, Slack's was typically off by a factor of 2.6, either way. The ground state's own program gives the stresses. Our own scripts fit the elastic constants to them, and apply the published formulas."}, "values": {"longitudinal_sound_speed_of_a_polycrystal_in_km/s": 7.15, "shear_sound_speed_of_a_polycrystal_in_km/s": 3.85, "Debye_mean_of_the_sound_speeds_in_km/s": 4.21, "highest_sound_speed_in_any_direction_in_km/s": 8.04, "lowest_sound_speed_in_any_direction_in_km/s": 2.55, "acoustic_impedance_of_a_polycrystal_in_MRayl": 47.1, "Debye_temperature_from_the_elastic_constants_in_K": 560, "least_lattice_thermal_conductivity_at_300_K_by_Cahill's_model_in_W/(m_K)": 1.31, "lattice_thermal_conductivity_at_300_K_by_Slack's_formula_in_W/(m_K)": 8.6}, "structure": {"cell": {"a": 4.646, "c": 9.318}, "sites": [["Co", "2a", 0, 0, 0], ["Sb", "4e", 0, 0, 0.3324], ["O", "4f", 0.3085, 0.3085, 0], ["O", "8j", 0.3021, 0.3021, 0.3278]], "relaxed_in": "r²SCAN+rVV10", "starting_structure": "a measured one from the Crystallography Open Database"}, "notes_on_the_results": {"notes": ["Sound, from the elastic constants by the DFT code's r²SCAN+rVV10: in a polycrystal 7.15 km/s lengthwise and 3.85 in shear, from a bulk modulus of 207 GPa, a shear modulus of 97.6 GPa and a density of 6.58 g/cm³. Its acoustic impedance is 47.1 MRayl.", "The three waves' speeds in km/s are 6.30, 5.45 and 3.82 along a; 8.04, 3.82 and 3.82 along c. Over all directions they range from 2.55 to 8.04.", "Debye temperature: 560 K, from a mean speed of 4.21 km/s, which is over the single crystal's directions and weights the slowest waves most.", "Cahill's model gives 1.31 W/(m K) at 300 K for the conductivity that its lattice would have as a glass, which is roughly the least that it could have.", "Slack's formula gives 8.6 W/(m K) at 300 K, for 18 atoms in the primitive cell and a Grüneisen parameter of 1.75, which is only guessed from Poisson's ratio, 0.30. No scattering of phonons was calculated."]}, "run_times": {"this_calculation": ["r²SCAN+rVV10 relaxation in a fixed cell for the elastic constants, 7 runs (36 atoms, 432 k-points, spin-polarised): from 8.5 min (3 steps) to 49 min (5 steps) on 16 vCPUs, summing to 2.9 h."]}}